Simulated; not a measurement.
{"formula": "CuF2", "space_group": "P2_1/c", "property": "infrared spectrum", "method": {"name": "r²SCAN, from the harmonic vibrations at Γ and the Born charges, with those charges from Berry phases, and with the electronic permittivity in HSE06", "program": "dft", "known_error": "In our tests of r²SCAN on 200 measured infrared and Raman lines of 41 crystals, half of the frequencies were within 1.6% and nine in ten within 7%, soft ones worst, but no intensity was compared with a measurement; none of those tests was on a magnet."}, "notes": ["In our tests HSE06's electronic permittivity was 5% below the measured one in MnO, and 7 to 25% below PBEsol+U's in four oxides.", "By symmetry, the optical modes are 3Ag + 3Bg, seen in Raman spectra alone; and 5Au + 4Bu, seen in infrared spectra alone.", "Only a few kinds of bond are examined in naming a mode's motion, so it may also stretch others.", "The lines are at their harmonic, transverse frequencies. Stability away from Γ wasn't calculated. Intensities are areas, averaged over directions and for a mole of the formula as it's written. A relative one has the largest as 100, and is null where symmetry forbids the line. Brackets give the direction of the field that is absorbed. Only the main shares of the kinetic energy are given.", "The remaining notes are on the crystal's structure and ground state.", "r²SCAN can choose the wrong magnetic order, or give one to a crystal that really has none."], "caution": "The crystal's structure or ground state is in some doubt; see the notes after the results.", "values": {"infrared_active_lines": 9, "strongest_line_cm-1": 496, "its_intensity_km_per_mol": 236, "total_intensity_km_per_mol": 638, "highest_polar_longitudinal_frequency_cm-1": 620, "lines": [{"frequency_cm-1": 67, "symmetry": "Ag", "relative_intensity": null, "raman_active": true, "kinetic_energy": "F 100%"}, {"frequency_cm-1": 133, "symmetry": "Au (∥ b)", "relative_intensity": 4, "raman_active": false, "kinetic_energy": "Cu 91%"}, {"frequency_cm-1": 179, "symmetry": "Bu (⊥ b)", "relative_intensity": 26, "raman_active": false, "kinetic_energy": "Cu 61%, F 39%"}, {"frequency_cm-1": 212, "symmetry": "Bg", "relative_intensity": null, "raman_active": true, "kinetic_energy": "F 100%"}, {"frequency_cm-1": 221, "symmetry": "Au (∥ b)", "relative_intensity": 0, "raman_active": false, "kinetic_energy": "F 73%, Cu 27%"}, {"frequency_cm-1": 225, "symmetry": "Au (∥ b)", "relative_intensity": 12, "raman_active": false, "kinetic_energy": "F 56%, Cu 44%"}, {"frequency_cm-1": 239, "symmetry": "Bu (⊥ b)", "relative_intensity": 11, "raman_active": false, "kinetic_energy": "F 72%, Cu 28%"}, {"frequency_cm-1": 256, "symmetry": "Ag", "relative_intensity": null, "raman_active": true, "kinetic_energy": "F 100%"}, {"frequency_cm-1": 284, "symmetry": "Bg", "relative_intensity": null, "raman_active": true, "kinetic_energy": "F 100%"}, {"frequency_cm-1": 362, "symmetry": "Bu (⊥ b)", "relative_intensity": 36, "raman_active": false, "kinetic_energy": "Cu 63%, F 37%", "motion": "stretches Cu–F"}, {"frequency_cm-1": 364, "symmetry": "Ag", "relative_intensity": null, "raman_active": true, "kinetic_energy": "F 100%", "motion": "stretches Cu–F"}, {"frequency_cm-1": 367, "symmetry": "Au (∥ b)", "relative_intensity": 8, "raman_active": false, "kinetic_energy": "Cu 55%, F 45%", "motion": "stretches Cu–F"}, {"frequency_cm-1": 496, "symmetry": "Bu (⊥ b)", "relative_intensity": 100, "raman_active": false, "kinetic_energy": "F 77%, Cu 23%", "motion": "stretches Cu–F"}, {"frequency_cm-1": 507, "symmetry": "Au (∥ b)", "relative_intensity": 73, "raman_active": false, "kinetic_energy": "F 80%, Cu 20%", "motion": "stretches Cu–F"}, {"frequency_cm-1": 538, "symmetry": "Bg", "relative_intensity": null, "raman_active": true, "kinetic_energy": "F 100%", "motion": "stretches Cu–F"}]}, "structure": {"cell": {"a": 3.331, "b": 4.528, "c": 5.303, "beta": 120.59}, "sites": [["Cu", "2a", 0, 0, 0], ["F", "4e", 0.2484, 0.1995, 0.7906]], "relaxed_in": "r²SCAN", "starting_structure": "a calculated one from the Open Quantum Materials Database"}, "ground_state": {"method": "r²SCAN", "program": "dft", "energy_above_hull_meV_per_atom": 0, "magnetic_order": "antiferromagnetic"}, "notes_on_the_results": {"notes": ["The Born charges, as means over directions and each element's atoms, are 2.14 for Cu and −1.07 for F. A line's dipole needn't follow from the mean Born charges, since their principal values run from 1.65 to 2.48 for Cu and from −1.71 to −0.55 for F.", "The remaining notes are on the crystal's structure and ground state.", "The crystal's relaxation began in space group Pnnm with 6 atoms in the primitive cell, and didn't keep that symmetry.", "Only estimates put some other structures of this formula higher, so one may still be lower. They rest partly on a stored DFT result in the DFT code's r²SCAN, and partly on a structure that a learned potential relaxed, and DFT didn't.", "Without a U, the gap in r²SCAN of a compound with moments on an open d shell can be several times too narrow."]}, "run_times": {"this_property": ["r²SCAN finite-difference Γ-point phonons with their ground state (12 atoms, 100 k-points, spin-polarised): 96 s on 16 vCPUs (Intel Xeon).", "r²SCAN single point with Berry-phase polarisation, 10 runs (12 atoms, 210 k-points, spin-polarised): 9 to 33 s each on 16 vCPUs (Intel Xeon), summing to 4.2 min.", "HSE06 single point (12 atoms, 36 k-points, spin-polarised): 24 s on 16 vCPUs (Intel Xeon).", "HSE06 DFPT permittivity and Born charges with their ground state (12 atoms, 36 k-points, further k-points of its own for the field's response, spin-polarised): 4.7 min on 16 vCPUs (Intel Xeon).", "Together these used 2.9 vCPU-hours."]}}